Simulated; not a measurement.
{"formula": "Sr4SbAsN", "space_group": "Cmcm", "property": "Bader charges", "method": {"name": "r²SCAN+rVV10, with Bader's analysis of the density", "program": "our DFT code", "known_error": "In our tests on over 100 crystals, our DFT code's and VASP's mean charges of an element differed by 0.01 e in the median, and by about 0.3 e at most, in perchlorates, where our DFT code's match a calculation with all the electrons."}, "notes": ["Sites are numbered by element in the order of the structure's list, and are given only where an element's atoms differ by 0.05 e or more.", "A Bader charge is not an oxidation state: in a salt it's usually smaller, and in an alloy it also counts how the atoms share the space.", "Our own script averages the atoms' charges, and gives any maximum of the density on a bond between two like atoms of a non-metal or metalloid to those atoms.", "Electrons between the atoms, as in an electride, count as an atom's unless the density has a maximum there.", "The values leave out spin–orbit coupling.", "The remaining notes are on the crystal's structure and ground state.", "r²SCAN+rVV10 can give a metal moments that are too large, or that the real one lacks, and can choose the wrong order."], "caution": "The crystal's structure or ground state is in some doubt; see the notes after the results.", "structure": {"cell": {"a": 7.024, "b": 16.644, "c": 7.036}, "sites": [["Sr", "4c", 0, 0.0779, 0.25], ["Sr", "4c", 0, 0.4133, 0.25], ["Sr", "8d", 0.25, 0.25, 0], ["Sb", "4c", 0, 0.6097, 0.25], ["As", "4c", 0, 0.884, 0.25], ["N", "4c", 0, 0.2502, 0.25]], "relaxed_in": "r²SCAN+rVV10", "starting_structure": "a calculated one from the Alexandria database"}, "values": {"mean_charges_e": {"Sr": 1.39, "Sb": -1.91, "As": -1.94, "N": -1.72}, "charges_of_unlike_sites_e": {"Sr1": 1.44, "Sr2": 1.42, "Sr3": 1.35}, "mean_basin_volumes_Å3": {"Sr": 20.3, "Sb": 55.5, "As": 50.0, "N": 18.8}}, "ground_state": {"method": "r²SCAN+rVV10", "program": "our DFT code", "energy_above_hull_meV_per_atom": 99, "magnetic_order": "ferromagnetic", "kind_of_order_is_decided_in_this_method": false}, "notes_on_the_results": {"notes": ["The remaining notes are on the crystal's structure and ground state.", "The magnetic order is undecided, since the lowest states are too close to rank with confidence."]}, "run_times": {"this_property": ["Our DFT code, r²SCAN+rVV10 single point with Bader charges (14 atoms, 300 k-points, spin-polarised): 83 s on 16 vCPUs (Intel Xeon)."]}}